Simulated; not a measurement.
{"formula": "TaNi2Zn", "space_group": "P4/mmm", "property": "plasma frequency and Fermi velocity", "method": {"name": "r²SCAN", "program": "The DFT code and BoltzTraP2 26.3.1", "known_error": "In our tests on 28 metals, its plasma frequencies missed the measured ones by 13% in the median and were mostly too high, most of all in the magnets Fe and FeSn, at 1.7 and 2.6 times the measured."}, "notes": ["BoltzTraP2 interpolated the bands from 900 irreducible k-points. The sums over the Fermi surface are at 300 K, without spin–orbit coupling. The plasma frequency is Drude's, unscreened. All electrons are taken to have one mean free path λ, which isn't calculated. Correlations that make electrons heavier are left out."], "structure": {"cell": {"a": 2.753, "c": 6.757}, "sites": [["Ta", "1a", 0, 0, 0], ["Ni", "2h", 0.5, 0.5, 0.271], ["Zn", "1b", 0, 0, 0.5]], "relaxed_in": "r²SCAN", "starting_structure": "a calculated one from the Alexandria database"}, "values": {"plasma_frequency_eV": 5.46, "rms_fermi_velocity_1e5_m_per_s": 5.23, "resistivity_times_mean_free_path_1e-16_ohm_m2": 9.03, "lowest_plasma_frequency_eV": 4.73, "highest_plasma_frequency_eV": 5.8, "resistivity_times_mean_free_path_along_best_axis_1e-16_ohm_m2": 7.63, "resistivity_times_mean_free_path_along_worst_axis_1e-16_ohm_m2": 14.3}, "ground_state": {"method": "r²SCAN", "program": "dft", "energy_above_hull_meV_per_atom": 53, "magnetic_order": "none"}, "notes_on_the_results": {"notes": ["The plasma frequency is 5.80 eV in the ab plane and 4.73 along c, with a root mean square of 5.46. On their own k-mesh, these sums have 0.54 states per eV and atom at the Fermi level.", "The resistivity times λ is 7.63 × 10⁻¹⁶ Ω m² in the ab plane and 14.3 along c, with a harmonic mean of 9.03.", "The remaining notes are on the crystal's structure and ground state.", "Another structure of this formula, one built by analogy with a form of TaCo₂Zn, in space group Fm-3m, lies 29 meV per atom below the crystal."]}, "run_times": {"this_property": ["r²SCAN single point with band energies, 5 runs (4 atoms, 784 k-points): from 9 s (bands at 147 k-points) to 18 s (bands at 320 k-points) on 4 vCPUs, summing to 66 s.", "BoltzTraP2, band interpolation and Boltzmann transport, 3 runs (4 atoms, 5 bands): from 12 s (147 irreducible k-points) to 14 s (900 irreducible k-points) on 4 vCPUs (Intel Xeon), summing to 38 s.", "Together these used 6.9 vCPU-minutes."]}}